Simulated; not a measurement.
{"formula": "Ta2CoP", "space_group": "P2_1/m", "property": "magnetic ground state among collinear orders", "method": {"name": "r²SCAN", "program": "dft", "known_error": "On metals of V to Ni other than oxides and halides in our tests, it told rightly whether a magnet has a net moment or is an antiferromagnet in 82 of 96, made strong magnets' net moments 14% too large on average, and gave moments to 13 of 22 that have no magnetic order. Its competing phases and elements may have used any of our builds. Put on one zero, their energies agreed within 0.13 meV per atom in nine of ten, but about one magnetic run in fifty ended in another state."}, "notes": ["The moments are spins alone, and a site's is that within a sphere whose radius is about 0.4 of its atom's shortest bond.", "A label such as Ta2 counts that element's sites, in the structure's order.", "The values with spin–orbit coupling rest on a further run, with no atom moved and the spins started along c. All the others leave it out.", "The polarisation is averaged over about 0.1 eV.", "Moments that are too large can reverse the polarisation's sign, as they do in iron.", "r²SCAN puts the magnetic metals Cr, Fe and Co too low in energy beside many of their compounds, so one that has been made can seem unstable, most of all where that element is among its competing phases.", "In our tests r²SCAN made most magnetic metals' net moments too large, a few by over half. A weak moment can be several times too large, and even a large one may not be real."], "caution": "Some of these results are doubtful; see the notes after them.", "values": {"magnetic_order": "ferromagnetic", "kind_of_order_is_decided_in_this_method": false, "net_moment_μB_per_formula_unit": 0.45, "magnetisation_T": 0.093, "site_moments_μB": {"Ta2": 0.04, "Co": 0.4}, "spin_polarisation_at_fermi_level_percent": 10, "with_spin_orbit": {"sizes_of_spin_moments_μB": {"Co": 0.41}, "net_spin_moment_μB_per_formula_unit": 0.47}, "without_it_on_the_same_k_points": {"sizes_of_spin_moments_μB": {"Co": 0.43}, "net_spin_moment_μB_per_formula_unit": 0.49}, "list_of_orders": [{"order": "parallel spins", "energy_meV_per_magnetic_atom": 0}, {"order": "spins opposed in none of the Co–Co pairs at 4.09 Å and all at 4.24 Å", "energy_meV_per_magnetic_atom": 2.9}, {"order": "spins opposed in all of the Co–Co pairs at 4.09 Å and none at 4.24 Å", "energy_meV_per_magnetic_atom": 4.2}, {"order": "no moments", "energy_meV_per_magnetic_atom": 9.1}]}, "structure": {"cell": {"a": 4.935, "b": 3.489, "c": 7.046, "beta": 110.25}, "sites": [["Ta", "2e", 0.2248, 0.25, 0.4257], ["Ta", "2e", 0.7273, 0.25, 0.9258], ["Co", "2e", 0.1456, 0.25, 0.7921], ["P", "2e", 0.6425, 0.25, 0.2869]], "relaxed_in": "r²SCAN", "starting_structure": "a calculated one, made by putting other elements into a structure from the Materials Project or the Crystallography Open Database and relaxing it with the learned potential PET-OMat"}, "ground_state": {"method": "r²SCAN", "program": "dft", "energy_above_hull_meV_per_atom": 21}, "notes_on_the_results": {"notes": ["By their coarse meshes of k-points, the list's energies can be several meV off.", "The magnetic order is undecided, since the lowest states are too close to rank with confidence. One of them has opposed spins and no net moment, and the values are for another. DFT often gives a metal weak moments that the real one lacks, so this one's may not be real.", "This is the lowest state found from 14 collinear starts. The list's distances and energies, per Co, are from rougher runs with fewer k-points, on the structure relaxed from parallel spins. With the two compared states relaxed and with the full k-points, the best other state lies 3.1 meV per Co higher."]}}